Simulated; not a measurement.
{"formula": "NaInSi2O6", "space_group": "C2/c", "property": "lattice thermal conductivity", "of": {"temperature_K": 600}, "method": {"name": "the phonons' Boltzmann equation with three-phonon, four-phonon and isotope scattering, and wave-like tunnelling between branches, on forces from r²SCAN", "program": "The DFT code, phono3py 4.13 and FourPhonon 1.3, with our own scripts for the force constants", "known_error": "In our test of r²SCAN near 300 K on 7 crystals with such strongly damped phonons, it was typically a factor of 1.4 from the measured value, and mostly too low."}, "notes": ["The crystal is taken as perfectly ordered, and any mixing of its elements on one kind of site, as in a solid solution, would usually lower the conductivity, and greatly if their masses differ widely.", "The conductivity is a mean over directions, for the perfect lattice as it is at 0 K, whether or not that survives to this temperature.", "The force constants were fitted to the forces in 70 randomly displaced supercells, with Born charges found by perturbation theory with r²SCAN.", "The strongest bonds set the cubic forces' share, which says little of a loosely held atom.", "The carriers' medians are weighted by the heat that each mode carries, and that of the free path needn't be the product of the other two. These medians follow whichever modes still carry the heat, so more scattering can raise them.", "The carriers' speed along a direction is only its part that way, and the figures that name no direction are of the mean.", "Branches are counted from the lowest at each wavevector.", "The phonons' mesh has 350 wavevectors, and a listed mode's share of the heat is that of all its equivalent wavevectors together. The modes nearest Γ also stand for the longer waves that the mesh misses, so their shares, and those of the lowest frequencies, depend on the mesh. The four-phonon rates are sampled at random, so the lifetime and share of a mode that is scattered mostly that way can be far off.", "Tunnelling between branches is in the conductivity, and is left out of the shares of the heat and of the medians.", "An element's sites are numbered in the order in which the structure lists them.", "Wavevectors q are in the reciprocal axes of the conventional cell.", "The remaining notes are on the crystal's structure and ground state.", "The gap in r²SCAN is typically 20 to 30% too narrow, by our tests."], "caution": "Some of these results are doubtful; see the notes after them.", "values": {"conductivity_W_per_m_K": 2.5, "conductivity_by_axis_W_per_m_K": {"a": 2.0, "b": 1.8, "c": 3.8}, "principal_conductivities_W_per_m_K": [1.8, 2.0, 3.8], "isotopically_pure_conductivity_W_per_m_K": 2.5, "conductivity_in_100_nm_grains_W_per_m_K": 2.2, "conductivity_by_axis_within_one_100_nm_grain_W_per_m_K": {"a": 1.7, "b": 1.6, "c": 3.5}, "frequency_below_which_heat_is_carried_in_100_nm_grains_cm-1": {"50%": 115, "90%": 690}, "percent_of_heat_by_the_lowest_three_branches_in_100_nm_grains": 48, "lattice_thermal_diffusivity_mm2_per_s": 0.8, "isochoric_heat_capacity_MJ_per_m3_K": 3.13, "heat_carriers": {"median_free_path_nm": 3.4, "median_speed_km_per_s": 3.2, "median_lifetime_ps": 1.2, "percent_of_heat_capacity_that_carries_half_the_heat": 1.4}, "heat_carriers_along_the_best_direction": {"median_speed_km_per_s": 2.7, "median_lifetime_ps": 0.56, "percent_of_heat_capacity_that_carries_half_the_heat": 3.0}, "heat_carriers_along_the_worst_direction": {"median_speed_km_per_s": 2.8, "median_lifetime_ps": 3.4, "percent_of_heat_capacity_that_carries_half_the_heat": 0.21}, "frequency_below_which_heat_is_carried_cm-1": {"50%": 82, "90%": 650}, "percent_of_heat_by_frequency_cm-1": {"0 to 100": 54, "100 to 200": 15, "200 to 300": 11, "300 to 400": 4, "400 to 500": 3, "500 to 600": 2, "600 to 700": 3, "700 to 800": 1, "800 to 900": 1, "900 to 1000": 3, "over 1000": 3}, "percent_of_heat_by_branch": {"1": 18, "2": 19, "3": 18, "4": 1, "5": 1, "6": 1, "7 to 60": 42}, "modes_that_carry_the_most_heat": [{"branch": 3, "at": "q = (1/5, 0, 0)", "equivalent_wavevectors": 2, "frequency_cm-1": 46, "speed_km_per_s": 6.4, "lifetime_ps": 16, "percent_of_heat": 5.9}, {"branch": 3, "at": "q = (0, 1/5, 0)", "equivalent_wavevectors": 2, "frequency_cm-1": 45, "speed_km_per_s": 6.0, "lifetime_ps": 8.6, "percent_of_heat": 3.0}, {"branch": 1, "at": "q = (1/5, 0, 0)", "equivalent_wavevectors": 2, "frequency_cm-1": 25, "speed_km_per_s": 4.1, "lifetime_ps": 19, "percent_of_heat": 2.9}, {"branch": 2, "at": "q = (1/5, 0, −1/7)", "equivalent_wavevectors": 2, "frequency_cm-1": 41, "speed_km_per_s": 4.1, "lifetime_ps": 11, "percent_of_heat": 2.1}, {"branch": 3, "at": "q = (1/5, 1/5, 0)", "equivalent_wavevectors": 4, "frequency_cm-1": 67, "speed_km_per_s": 6.0, "lifetime_ps": 3.6, "percent_of_heat": 2.1}, {"branch": 1, "at": "q = (1/5, 1/5, 0)", "equivalent_wavevectors": 4, "frequency_cm-1": 31, "speed_km_per_s": 3.0, "lifetime_ps": 13, "percent_of_heat": 2.0}, {"branch": 2, "at": "q = (0, 1/5, 1/7)", "equivalent_wavevectors": 4, "frequency_cm-1": 45, "speed_km_per_s": 4.1, "lifetime_ps": 5.7, "percent_of_heat": 1.7}, {"branch": 1, "at": "q = (0, 0, 1/7)", "equivalent_wavevectors": 2, "frequency_cm-1": 30, "speed_km_per_s": 3.0, "lifetime_ps": 15, "percent_of_heat": 1.6}], "heat_capacity_weighted_anharmonic_linewidth_percent_of_frequency": 5.2, "cubic_forces_at_classical_thermal_displacements_percent_of_harmonic": 20, "four_phonon_percent_of_heat_carrying_phonons_scattering": 25, "tunnelling_percent_of_conductivity": 28}, "structure": {"cell": {"a": 9.934, "b": 9.136, "c": 5.382, "beta": 107.46}, "sites": [["Na", "4e", 0, 0.198, 0.25], ["In", "4e", 0, 0.605, 0.25], ["Si", "8f", 0.208, 0.0864, 0.7497], ["O", "8f", 0.1198, 0.4196, 0.1538], ["O", "8f", 0.1425, 0.2455, 0.6792], ["O", "8f", 0.1509, 0.011, 0.9783]], "relaxed_in": "r²SCAN", "starting_structure": "a calculated one from the Materials Project"}, "ground_state": {"method": "r²SCAN", "program": "dft", "energy_above_hull_meV_per_atom": 0, "magnetic_order": "none"}, "notes_on_the_results": {"notes": ["The direction of the lowest principal value lies along b.", "The conductivity would be 27% higher without four-phonon scattering, and unchanged in the relaxation-time approximation.", "Our own correction for the longest sound waves, which phono3py's mesh samples poorly, gives 10% of the conductivity.", "The grains' walls are taken to scatter every phonon. The conductivity in grains includes 0.70 W/(m K) of tunnelling, which was calculated again with the walls' scattering added to the modes' widths. The values by axis within one grain include tunnelling.", "Tunnelling isn't calculated again for the mean values without four-phonon scattering and with one isotope of each element, but is held at 0.70 W/(m K).", "By the fitted force constants, the lowest optical mode at Γ is 92 cm⁻¹, moving the atoms mostly along a, with 80% of its kinetic energy on Na; and the lowest mode of the waves that double the cell, at the zone-boundary point q = (1, 0, 0), is 54 cm⁻¹, with 34% of its kinetic energy on O (25% on O3), 28% on Na, 25% on In and 13% on Si. A mode can be low because its atoms are heavy, so these shares needn't show which atom is held most loosely.", "At 600 K its phonons are strongly damped. Heat then also shifts their frequencies, which is left out, and can change the value by a third or more.", "A separate calculation of its harmonic spectrum, by frozen waves, found no imaginary mode at its own wavevectors."]}, "run_times": {"this_property": ["Drawing of randomly displaced supercells: 2 s on 4 vCPUs (AMD EPYC).", "r²SCAN single point, 68 runs: from 5 s (80 atoms, 4 k-points) to 18 s (100 atoms, 2×2×2 k-mesh) on 16 vCPUs (AMD EPYC), summing to 12 min.", "r²SCAN single point, 6 runs: from 15 s (60 atoms, 6 k-points) to 19 s (100 atoms, 2 k-points) on 4 vCPUs (AMD EPYC), summing to 1.8 min.", "r²SCAN DFPT permittivity and Born charges with their ground state (20 atoms, 40 k-points, further k-points of its own for the field's response): 11 s on 16 vCPUs (AMD EPYC).", "phono3py and FourPhonon, phonon Boltzmann transport with three-phonon scattering and randomly sampled four-phonon processes, after a fit of force constants to given forces (20 atoms, 350 three-phonon q-points): 6.0 min on 16 vCPUs (Intel Xeon).", "Together these used 4.9 vCPU-hours."]}}